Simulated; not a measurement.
{"formula": "Zr2Sb", "space_group": "Pnma", "property": "plasma frequency and Fermi velocity", "method": {"name": "r²SCAN", "program": "The DFT code and BoltzTraP2 26.3.1", "known_error": "In our tests on 28 metals, its plasma frequencies missed the measured ones by 13% in the median and were mostly too high, most of all in the magnets Fe and FeSn, at 1.7 and 2.6 times the measured."}, "notes": ["BoltzTraP2 interpolated the bands from 340 irreducible k-points. The sums over the Fermi surface are at 300 K, without spin–orbit coupling. The plasma frequency is Drude's, unscreened. All electrons are taken to have one mean free path λ, which isn't calculated. Correlations that make electrons heavier are left out."], "caution": "The crystal's structure or ground state is in some doubt; see the notes after the results.", "structure": {"cell": {"a": 7.466, "b": 3.921, "c": 9.325}, "sites": [["Zr", "4c", 0.0565, 0.25, 0.1711], ["Zr", "4c", 0.1319, 0.25, 0.5641], ["Sb", "4c", 0.2393, 0.25, 0.8637]], "relaxed_in": "r²SCAN", "starting_structure": "a calculated one from the Alexandria database"}, "values": {"plasma_frequency_eV": 2.56, "rms_fermi_velocity_1e5_m_per_s": 2.78, "resistivity_times_mean_free_path_1e-16_ohm_m2": 22.2, "lowest_plasma_frequency_eV": 2.25, "highest_plasma_frequency_eV": 3.05, "resistivity_times_mean_free_path_along_best_axis_1e-16_ohm_m2": 16.0, "resistivity_times_mean_free_path_along_worst_axis_1e-16_ohm_m2": 27.7}, "ground_state": {"method": "r²SCAN", "program": "dft", "energy_above_hull_meV_per_atom": 6, "magnetic_order": "none"}, "notes_on_the_results": {"notes": ["The plasma frequency is 3.05 eV along b, 2.30 along c and 2.25 along a, with a root mean square of 2.56. On their own k-mesh, these sums have 0.74 states per eV and atom at the Fermi level.", "The resistivity times λ is 16.0 × 10⁻¹⁶ Ω m² along b, 27.4 along c and 27.7 along a, with a harmonic mean of 22.2.", "The remaining notes are on the crystal's structure and ground state.", "The crystal lies 6 meV per atom above another structure of this formula, one from the Materials Project in space group I4/mmm."]}, "run_times": {"this_property": ["r²SCAN single point with band energies, 5 runs (12 atoms, 168 k-points): from 12 s (bands at 138 k-points) to 34 s (bands at 340 k-points) on 16 vCPUs, summing to 1.9 min.", "BoltzTraP2, band interpolation and Boltzmann transport, 3 runs (12 atoms, 8 bands): from 4 s (60 irreducible k-points) to 4 s (340 irreducible k-points) on 4 vCPUs (AMD EPYC), summing to 12 s.", "Together these used 31 vCPU-minutes."]}}